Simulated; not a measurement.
{"formula": "MgPd2Sn", "space_group": "Fm-3m", "property": "orbital make-up of the electronic states", "method": {"name": "r²SCAN, with Löwdin's projections of the states", "program": "our DFT code", "known_error": "In our tests on 61 crystals, our DFT code and VASP agreed within 0.05 eV on a centre and 1 point on a share nine times in ten, but another choice of orbitals often changes a share by 10 to 60% of itself, and typically moves a centre by 0.1 eV, or by 0.3 for an early metal's d and 0.7 for a metal's p."}, "notes": ["Our DFT code projects the states on free atoms' orbitals, made orthogonal by Löwdin's method, and our own script averages over energy, so counts and shares are approximate.", "A shell's centre is the mean energy of the middle 80% of its filled states, over all its element's atoms, and its marks are the means around their 10% and 90% points. Its count includes its share of the bonds, so a formally empty shell has one too.", "Energies are from the Fermi level, and states are counted down to −12 eV, or −17 for Sn 5s and Sn 5p. A shell may have gaps between its marks, so its centre is a mean and needn't be a level. Weight in a distant band can pull a mark far out, and the centre too.", "Densities of states are of both spins, and are converged to about 5%, except beside narrow peaks and in dips. Those at the Fermi level are averaged over about 0.1 eV, so beside a steep edge they take in its tail.", "The rest of the states lies in shells that aren't named, such as most elements' outer s, or in no orbital, as between the atoms. Most metals' empty p shells aren't projected on, so their neighbours' counts and shares take in part of that weight.", "These states are calculated without spin–orbit coupling, which would split Sn 5p."], "structure": {"cell": {"a": 6.44}, "sites": [["Mg", "4a", 0, 0, 0], ["Pd", "8c", 0.25, 0.25, 0.25], ["Sn", "4b", 0.5, 0.5, 0.5]], "relaxed_in": "r²SCAN", "starting_structure": "a calculated one from the Open Quantum Materials Database"}, "values": {"filled_shells": {"Pd 4d": {"electrons_per_atom": 9.5, "centre_eV": -3.41, "lower_mark_eV": -4.9, "upper_mark_eV": -2.0}, "Sn 5s": {"electrons_per_atom": 1.4, "centre_eV": -8.31, "lower_mark_eV": -9.7, "upper_mark_eV": -2.5}, "Sn 5p": {"electrons_per_atom": 3.2, "centre_eV": -3.7, "lower_mark_eV": -6.0, "upper_mark_eV": -0.6}}, "states_at_the_fermi_level_per_eV_per_atom": 0.33, "mean_states_per_eV_per_atom_in_ranges_from_the_fermi_level": {"−1.5 to 0 eV": 0.42, "−0.3 to 0 eV": 0.36, "0 to 0.3 eV": 0.32, "0 to 1.5 eV": 0.26}, "shares_at_the_fermi_level_percent": {"Sn 5p": 41, "Pd 4d": 33, "Sn 5s": 6, "the rest": 20}, "states_at_the_fermi_level_per_eV_per_atom_of_its_element": {"Pd 4d": 0.22, "Sn 5s": 0.08, "Sn 5p": 0.54}}, "ground_state": {"method": "r²SCAN", "program": "our DFT code", "energy_above_hull_meV_per_atom": 0, "magnetic_order": "none"}, "notes_on_the_results": {"notes": ["Within 1.5 eV of the Fermi level the density of states, per eV and atom and averaged over about 0.1 eV, is highest (0.71) at −1.05 eV. It stays above half of that from −1.23 to −0.12 eV. Within 1.5 eV of the Fermi level it is lowest (0.17) at the lower end of that range."]}, "run_times": {"this_property": ["Our DFT code, r²SCAN single point with density of states (4 atoms, 10×10×10 k-mesh, 18×18×18 k-mesh for the density of states): 10 s on 4 vCPUs (AMD EPYC)."]}}